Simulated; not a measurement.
{"formula": "La2HfVN5", "space_group": "Cmc2_1", "property": "relaxed structure and formation energy", "method": {"name": "r²SCAN", "program": "dft", "known_error": "On compounds other than oxides and halides in our tests, it missed measured formation enthalpies by 0.06 eV per atom and volumes by 1.6% on average. Its competing phases and elements may have used any of our builds. Put on one zero, their energies agreed within 0.13 meV per atom in nine of ten, but about one magnetic run in fifty ended in another state."}, "notes": ["A learned potential took the relaxation's first steps, and DFT finished it. No distortion of lower symmetry was looked for, except any that an order of spins or orbitals brings, so the crystal may be unstable against one.", "The values with spin–orbit coupling rest on a further run, with no atom moved. All the others leave it out.", "The hull is built from a list of measured and predicted phases of these elements, in the same method. Most of those were relaxed by a learned potential and then loosely by DFT, which in a few left the potential's cell as it was.", "In our tests the cohesive energies of 22 transition metals missed by 0.4 eV per atom on average, and a compound carries its elements' errors in proportion.", "A label such as La1 counts that element's sites, in the structure's order.", "Our list of phases has no other structure of this formula, so none was compared.", "The gap in r²SCAN is typically 20 to 30% too narrow, by our tests."], "structure": {"cell": {"a": 3.385, "b": 14.308, "c": 10.668}, "sites": [["La", "4a", 0, 0.1142, 0], ["La", "4a", 0, 0.136, 0.3448], ["Hf", "4a", 0, 0.2028, 0.6397], ["V", "4a", 0, 0.4494, 0.2416], ["N", "4a", 0, 0.0353, 0.6657], ["N", "4a", 0, 0.2929, 0.0132], ["N", "4a", 0, 0.3284, 0.2843], ["N", "4a", 0, 0.3432, 0.6653], ["N", "4a", 0, 0.4953, 0.8857]], "relaxed_in": "r²SCAN", "before_relaxation": {"source": "a calculated one from the Alexandria database", "space_group": "Cmc2_1", "cell": {"a": 3.398, "b": 14.297, "c": 10.709}, "sites": [["La", "4a", 0, 0.1137, 0], ["La", "4a", 0, 0.1365, 0.3446], ["Hf", "4a", 0, 0.2032, 0.6394], ["V", "4a", 0, 0.4497, 0.2407], ["N", "4a", 0, 0.0356, 0.6639], ["N", "4a", 0, 0.2923, 0.0125], ["N", "4a", 0, 0.3272, 0.2834], ["N", "4a", 0, 0.3446, 0.6644], ["N", "4a", 0, 0.4945, 0.8862]]}}, "values": {"formation_energy_eV_per_atom": -1.603, "energy_above_hull_meV_per_atom": 23, "cohesive_energy_eV_per_atom": 6.36, "band_gap_eV": 1.25, "gap_is_direct": false, "least_direct_gap_eV": 1.35, "density_g_per_cm3": 7.42, "volume_Å3_per_atom": 14.35, "magnetic_order": "none", "formation_energy_with_spin_orbit_eV_per_atom": -1.603, "band_gap_with_spin_orbit_eV": 1.25, "least_direct_gap_with_spin_orbit_eV": 1.35, "dimensions_of_bonding": 3, "is_polar": true, "nearest_neighbours_Å": {"V–N": 1.73, "Hf–N": 2.03, "La–N": 2.52}, "neighbours": {"La1": "8 N at 2.52 to 2.97 Å, 2 V at 3.36 Å, 4 La (2 at 3.39, 1 at 3.69 and 1 at 3.94 Å) and 2 Hf at 3.46 Å [2 more V at 3.88 Å]", "La2": "8 N at 2.57 to 3.11 Å, 3 Hf (1 at 3.29 and 2 at 3.60 Å), 2 V at 3.35 Å and 4 La (2 at 3.39, 1 at 3.69 and 1 at 3.94 Å) [1 more N at 3.71 Å]", "Hf": "6 N at 2.03 to 2.41 Å, 2 V at 2.97 Å, 5 La (1 at 3.29, 2 at 3.46 and 2 at 3.60 Å) and 2 Hf at 3.39 Å [HfN₆ octahedron, uneven bonds, angles 75 to 103°]", "V": "4 N (1 at 1.73, 1 at 1.79 and 2 at 1.89 Å), 2 Hf at 2.97 Å and 4 La (2 at 3.35 and 2 at 3.36 Å)", "N1": "2 V at 1.89 Å (127° apart), 1 Hf at 2.41 Å and 2 La at 2.77 and 3.11 Å", "N2": "2 Hf at 2.17 Å (103° apart) and 3 La (1 at 2.56 and 2 at 2.67 Å)", "N3": "1 V at 1.79 Å, 2 Hf at 2.33 Å and 3 La (1 at 2.83 and 2 at 2.97 Å)", "N4": "1 Hf at 2.03 Å and 4 La (2 at 2.52 and 2 at 2.57 Å)", "N5": "1 V at 1.73 Å and 4 La (2 at 2.57 and 2 at 2.69 Å)"}, "shortest_distances_of_other_pairs_Å": {"V–V": 3.39}, "lowest_mixture_of_other_formulas": [{"formula": "La3V2N6", "space_group": "I4/mmm", "share_of_atoms": 0.611, "formation_energy_eV_per_atom": -1.533, "structure_is_from": "the Materials Project"}, {"formula": "LaHf3N5", "space_group": "Cmcm", "share_of_atoms": 0.333, "formation_energy_eV_per_atom": -1.892, "structure_is_from": "our own calculations"}, {"formula": "LaN2", "space_group": "C2/c", "share_of_atoms": 0.056, "formation_energy_eV_per_atom": -1.047, "structure_is_from": "OQMD"}], "energy_above_that_mixture_meV_per_atom": 23}, "notes_on_the_results": {"notes": ["Through its 8 N, La1 shares faces with 3 La, edges with 3 La, 3 Hf and 2 V, and corners with 4 La, 3 Hf and 2 V. Through its 8 N, La2 shares faces with 3 La, edges with 3 La, 3 Hf and 2 V, and corners with 4 La, 3 Hf and 1 V. Through its 6 N, Hf shares edges with 6 La, 2 Hf and 2 V, and corners with 6 La. Through its 4 N, V shares edges with 4 La and 2 Hf, and corners with 3 La and 2 V (V–N–V 127°).", "The formation energy is relative to double hcp La, hcp Hf, bcc V and N₂ molecules.", "No moments survive from a start with parallel spins.", "The band gap is indirect, from Γ to the zone-boundary point k = (0, 1, 0). The least direct gap lies at Γ. Here k is in the reciprocal axes of the conventional cell."]}, "run_times": {"relaxation_and_ground_state": ["The learned potential PET-OMat, first guess at the structure, which DFT may not use (18 atoms): 7 s on 4 vCPUs (AMD EPYC).", "r²SCAN single point, 3 runs (18 atoms): from 14 s (24 k-points) to 59 s (180 k-points) on 4 vCPUs (AMD EPYC), summing to 2.0 min.", "r²SCAN relaxation (18 atoms, 81 k-points, 7 steps): 21 s on 16 vCPUs (AMD EPYC).", "r²SCAN single point with band energies (18 atoms, 40 k-points, bands at 51 k-points): 16 s on 16 vCPUs (AMD EPYC).", "r²SCAN single point with band energies (18 atoms, 40 k-points, bands at 8 k-points): 12 s on 4 vCPUs (AMD EPYC).", "r²SCAN+SOC single point with band energies (18 atoms, 24 k-points, bands at 9 k-points): 22 s on 16 vCPUs (AMD EPYC).", "Together these used 25 vCPU-minutes."]}}